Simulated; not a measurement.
{"step": "CCCHCHCC* → CCCHCCC* + H*", "face": "Mo(321)", "about": "Part of a network of reactions for the thermal atomic layer deposition of Mo on itself. The slab was cut from the crystal at rev-vdW-DF2's lattice (a = 3.149 Å), and is 8.2 Å thick, with its lowest 45% of atoms held. It has narrow (110) terraces, between close-packed steps. In rev-vdW-DF2's tests of this slab with Cl, CO and an adatom, a finer k-mesh than the energies' moved an energy of adsorption by up to 0.02 eV (0.9%), a wider cell (where the site was the same) by 0.010 eV (0.5%), and more held layers by 0.007 eV (0.4%), where the percentages are of those energies' mean size.", "method": "Plane-wave PAW DFT in our DFT code. rev-vdW-DF2 made the structures and vibrations, from starts that learned potentials proposed, and r²SCAN+rVV10, optB88-vdW and RPBE are single points on those structures. optB88-vdW is close kin to rev-vdW-DF2, so their agreement shows little, and RPBE has no dispersion, so it binds large fragments too weakly. A star marks what is adsorbed. Each fragment is alone in its cell on a clean face, where a film that grows is crowded and rough. Energies are electronic, with no zero-point energy unless they say so. The slab is Mo66, with its lowest 30 atoms held, in a cell of 1.11 nm² by 25 Å, with a dipole correction. Its k-mesh is 2×2 shifted for structures and 3×3 for energies, which are extrapolated from a Gaussian smearing of 0.2 eV. Each energy had a search for lower electronic states. rev-vdW-DF2's also tested for a magnet, and the other methods have spin only where it found one. Wavenumbers are with the slab held still, so by the reduced mass the stretch of a bond to one of its atoms is too low, by up to about half where that atom is much the lighter. Reactants and products are each at their lowest found, and apart, from runs that aren't among those timed here. Atoms count as bonded within 1.22 times the sum of their covalent radii plus 0.1 Å, and hollows of different stacking aren't told apart.", "search": "The learned potential PET-MAD began 18 scans and 40 guesses with the bonds half made, and refined the lowest, which it also tried at 24 other places. Another learned potential climbed from 32 copies of the lowest tops. DFT tried 4 of the lowest paths, and a lower one may exist. Moves between sites and conformers are taken to be faster than the step. One calculator jumped between all these structures, which is the likely cause of any warning on its trajectory's energy.", "known_errors": ["Against 15 barriers of small molecules on Ru, Rh, Ir and NiAl, derived from measurements (three are those of functionals that match molecular beams, one of them RPBE), the mean absolute error was 0.41 eV (46% of the mean size) in rev-vdW-DF2, 0.50 (55%) in r²SCAN+rVV10, 0.35 (39%) in optB88-vdW and 0.16 (18%) in RPBE. On average rev-vdW-DF2 put the 7 from the gas 0.56 eV (77%) too low, the 5 splittings on the surface 0.29 eV (31%) too low and the 3 recombinations 0.28 eV (22%) too high. In rev-vdW-DF2, 29 differences between them of over 0.2 eV (0.87 on average) were 58% off, and 86% had the right sign. So rev-vdW-DF2 missed our pass mark (0.2 eV and 25%, with differences under 50% off and 85% right in sign). RPBE met it. Trends between faces are barely tested. No measured case had a halogen, a precursor or a large ligand, or was on Mo or a silicide.", "A random 162 steps were searched again on PET-MAD alone, about three times as hard and from another seed. In rev-vdW-DF2 its top was over 0.1 eV lower (about 14% of a typical barrier) in 24, and that much higher in 11. Only 10 of the lower ones were converged saddles that lead to the products, and those were at most 0.5 eV lower.", "As a test of the program alone, VASP made r²SCAN+rVV10 single points on the same structures for 1099 steps of smaller fragments without spin. Its barriers differed from our DFT code's by a mean 0.004 eV (0.6% of their mean size), and by at most 0.03."], "outcome": "The top is a saddle that was converged on DFT's forces, with a negative curvature along its mode. DFT relaxations from its two sides gave the structures before and after it. Those could stop at 0.05 eV/Å, so either may be a shelf and no true minimum.", "top_above_the_reactants_eV": {"rev-vdW-DF2": 1.0, "r²SCAN+rVV10": 1.02, "optB88-vdW": 1.1, "RPBE": 1.23, "range": "0.23 eV, 21% of their mean size (0.10 eV without RPBE)"}, "reaction_energy_eV": {"rev-vdW-DF2": 0.08, "r²SCAN+rVV10": 0.0, "optB88-vdW": 0.1, "RPBE": 0.23, "range": "0.23 eV, 224% of their mean size (0.10 eV without RPBE)", "signs": "too near zero to tell"}, "rates": {"about": "By transition-state theory, at kT/h over the highest in free energy of the top and the two sides, with no tunnelling, diffusion or count of equivalent paths. Where two fragments meet, a constant is per site, and is to be multiplied by both coverages. The adsorbate's atoms vibrate harmonically on a rigid slab, with imaginary modes and those under 50 cm⁻¹ raised to that, which understates the entropy of what is loosely bound.", "°C": [200, 300, 400], "forward": {"rev-vdW-DF2_zero_point_change_to_the_top_eV": -0.16, "rev-vdW-DF2_prefactor_over_the_top_at_300_°C_per_s": "5.6e+12", "log10_rate_constant_per_s": {"rev-vdW-DF2": [3.7, 5.3, 6.5], "r²SCAN+rVV10": [3.5, 5.2, 6.3], "optB88-vdW": [2.7, 4.5, 5.7], "RPBE": [1.3, 3.4, 4.8], "range": [2.4, 1.9, 1.7], "range_without_RPBE": [1.0, 0.8, 0.8]}}, "backward": {"rev-vdW-DF2_zero_point_change_to_the_top_eV": -0.04, "rev-vdW-DF2_prefactor_over_the_top_at_300_°C_per_s": "4.9e+12", "log10_rate_constant_per_s": {"rev-vdW-DF2": [3.3, 5.0, 6.1], "r²SCAN+rVV10": [2.2, 4.1, 5.4], "optB88-vdW": [2.4, 4.2, 5.5], "RPBE": [2.5, 4.3, 5.5], "range": [1.1, 0.9, 0.7], "range_without_RPBE": [1.1, 0.9, 0.7]}}}, "in_rev-vdW-DF2": {"apart": {"CCCHCHCC*": "C to 3 Mo (×4); C to 1 Mo (×2)", "CCCHCCC*": "C to 3 Mo (×2); C to 2 Mo (×2); C to 1 Mo; C to 4 Mo", "H*": "H to 2 Mo"}, "along_the_path": {"before": {"eV_against_the_top_on_the_structures_mesh": -0.48, "parting_C3–H4_Å": 1.11, "bonded": "C to 3 Mo (×2); C to 2 Mo (×2); C to 1 Mo; C to 4 Mo"}, "top": {"eV_against_the_top_on_the_structures_mesh": 0.0, "parting_C3–H4_Å": 1.52, "bonded": "C to 3 Mo (×2); C to 2 Mo (×2); H to 1 Mo; C to 1 Mo; C to 4 Mo"}, "after": {"eV_against_the_top_on_the_structures_mesh": -0.78, "parting_C3–H4_Å": 3.06, "bonded": "C to 3 Mo (×2); C to 2 Mo (×2); H to 3 Mo; C to 1 Mo; C to 4 Mo"}}, "at_the_top": {"bonds_to_the_slab_Å": {"C1–Mo(s)": [2.01, 2.27, 2.4], "C2–Mo(s)": [2.25, 2.29], "C3–Mo(s)": [2.17, 2.34], "H4–Mo(s)": [1.89], "C5–Mo(s)": [2.33], "C7–Mo(s)": [2.3, 2.34, 2.42, 2.51], "C8–Mo(s)": [2.01, 2.15, 2.19]}, "own_bonds_Å": {"C1–C2": 1.34, "C2–C3": 1.41, "C3–C5": 1.41, "C5–H6": 1.09, "C5–C7": 1.45, "C7–C8": 1.42}, "bader_charge_e": -2.83, "bader_charges_e": {"C1": -0.64, "C2": -0.38, "C3": -0.32, "H4": -0.13, "C5": -0.09, "H6": 0.07, "C7": -0.5, "C8": -0.84}, "work_function_eV": {"clean": 4.45, "with_it": 4.55}, "d_band_centre_of_the_bonded_atoms_when_clean_eV": -0.19, "largest_move_of_a_slab_atom_Å": 0.19, "wavenumbers_cm-1": "1009i 251 273 296 313 321 386 399 429 460 482 521 567 622 646 769 949 996 1187 1303 1378 1391 1558 3042", "structure_Å": "C1 0.00 0.00 1.29; C2 -1.28 0.36 1.42; C3 -2.55 -0.13 1.05; H4 -2.54 -1.54 0.50; C5 -3.87 0.27 1.33; H6 -4.10 0.83 2.25; C7 -4.93 -0.17 0.45; C8 -6.33 -0.01 0.62; Mo(s) -1.28 -0.68 -0.62; Mo(s) -0.34 1.88 0.06; Mo(s) -8.28 -0.08 0.17; Mo(s) -3.24 1.32 -0.65; Mo(s) -6.15 0.71 -1.44; Mo(s) -4.18 -1.22 -1.50; Mo(s) -6.17 -2.05 -0.03"}}, "run_times": ["a search for a fragment's poses with the learned potential PET-MAD (74 atoms): 457 s on 16 vCPUs (AMD EPYC).", "a search for a step's saddles with the learned potential PET-MAD (74 atoms): 369 s on 16 vCPUs (AMD EPYC).", "rev-vdW-DF2 search for a saddle and its ends in our DFT code, with the learned potential PET-MAD choosing the steps, 2 runs (74 atoms): 392 to 1,379 s each on 16 vCPUs (AMD EPYC, Intel Xeon).", "rev-vdW-DF2 relaxation of a slab in our DFT code (66 atoms): 29 s on 16 vCPUs (AMD EPYC).", "rev-vdW-DF2 single point on a slab in our DFT code, with a search for lower electronic states, 3 runs (66 to 74 atoms): 16 to 356 s each on 16 vCPUs (AMD EPYC).", "r²SCAN+rVV10 single point on a slab in our DFT code, with a search for lower electronic states, 2 runs (66 to 74 atoms): 117 to 222 s each on 16 vCPUs (AMD EPYC).", "optB88-vdW single point on a slab in our DFT code, with a search for lower electronic states, 2 runs (66 to 74 atoms): 36 to 151 s each on 16 vCPUs (AMD EPYC).", "RPBE single point on a slab in our DFT code, with a search for lower electronic states, 2 runs (66 to 74 atoms): 34 to 60 s each on 16 vCPUs (AMD EPYC).", "searches for saddles and their ends with a learned potential, and not DFT (74 atoms): 30 s on one shared H100.", "rev-vdW-DF2 force constants of an adsorbate by finite differences in our DFT code, 2 runs (74 atoms): 333 to 349 s each on 16 vCPUs (AMD EPYC)."]}